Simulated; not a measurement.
{"formula": "CaZnSi", "space_group": "Pnma", "property": "relaxed structure and formation energy", "method": {"name": "r²SCAN", "program": "dft", "known_error": "On alloys and other crystals with few anions or none in our tests, it missed measured formation enthalpies by 0.05 eV per atom and volumes by 1.5% on average. Its competing phases and elements may have used any of our builds. Put on one zero, their energies agreed within 0.13 meV per atom in nine of ten, but about one magnetic run in fifty ended in another state."}, "notes": ["A learned potential took the relaxation's first steps, and DFT finished it. No distortion of lower symmetry was looked for, except any that an order of spins or orbitals brings, so the crystal may be unstable against one.", "The hull is built from a list of measured and predicted phases of these elements, in the same method. Most of those were relaxed by a learned potential and then loosely by DFT, which in a few left the potential's cell as it was.", "The states at the Fermi level are averaged over about 0.1 eV.", "The formation energy is relative to fcc Ca, hcp Zn and diamond Si."], "structure": {"cell": {"a": 7.348, "b": 4.316, "c": 7.451}, "sites": [["Ca", "4c", 0.0021, 0.25, 0.2059], ["Zn", "4c", 0.1795, 0.25, 0.5803], ["Si", "4c", 0.2885, 0.25, 0.9068]], "relaxed_in": "r²SCAN", "before_relaxation": {"source": "a calculated one from the Open Quantum Materials Database", "space_group": "Pnma", "cell": {"a": 7.253, "b": 4.33, "c": 7.562}, "sites": [["Ca", "4c", 0.0027, 0.25, 0.2013], ["Zn", "4c", 0.1729, 0.25, 0.5789], ["Si", "4c", 0.2893, 0.25, 0.904]]}}, "values": {"formation_energy_eV_per_atom": -0.488, "energy_above_hull_meV_per_atom": 42, "cohesive_energy_eV_per_atom": 3.23, "band_gap_eV": 0.0, "states_at_fermi_level_per_eV_per_atom": 0.13, "unenhanced_sommerfeld_coefficient_mJ_per_K2_per_mol_of_atoms": 0.3, "density_g_per_cm3": 3.75, "volume_Å3_per_atom": 19.69, "magnetic_order": "none", "dimensions_of_bonding": 3, "is_polar": false, "nearest_neighbours_Å": {"Zn–Si": 2.53, "Ca–Zn": 3.0}, "neighbours": {"Ca": "6 Zn at 3.00 to 3.32 Å, 6 Si at 3.04 to 3.28 Å and 4 Ca (2 at 3.73 and 2 at 3.75 Å)", "Zn": "4 Si (2 at 2.53, 1 at 2.56 and 1 at 2.87 Å) and 6 Ca at 3.00 to 3.32 Å", "Si": "4 Zn (2 at 2.53, 1 at 2.56 and 1 at 2.87 Å) and 6 Ca at 3.04 to 3.28 Å"}, "shortest_distances_of_other_pairs_Å": {"Zn–Zn": 3.61}, "lowest_mixture_of_other_formulas": [{"formula": "Ca3Zn4Si2", "space_group": "C2/m", "share_of_atoms": 0.5, "formation_energy_eV_per_atom": -0.433, "structure_is_from": "Alexandria"}, {"formula": "Ca3Zn2Si4", "space_group": "P-62m", "share_of_atoms": 0.5, "formation_energy_eV_per_atom": -0.519, "structure_is_from": "our own calculations"}], "energy_above_that_mixture_meV_per_atom": -11}, "notes_on_the_results": {"notes": ["The crystal lies 42 meV per atom above another structure of this formula, one from the Materials Project in space group P6_3/mmc. That structure has a formation energy of −0.530 eV per atom and 21.1 Å³ per atom, and is listed with 6 atoms in its primitive cell. On its own mesh of k-points, that structure's gap is zero in r²SCAN. The Materials Project or the COD lists a sample in that space group.", "The relaxed crystal is itself among the listed phases, one built by analogy with a form of CaMgSi.", "No lower state came from starting with parallel spins.", "It has no gap, as the valence and conduction bands overlap, by at least 0.51 eV."]}, "run_times": {"relaxation_and_ground_state": ["The learned potential PET-MAD, first guess at the structure, which DFT may not use (12 atoms): 18 s on 4 vCPUs (AMD EPYC).", "r²SCAN single point, 4 runs (12 atoms): from 13 s (128 k-points, light settings) to 30 s (128 k-points, spin-polarised, light settings) on 4 vCPUs (Intel Xeon), summing to 89 s.", "r²SCAN single point (12 atoms, 400 k-points): 9 s on 16 vCPUs (Intel Xeon).", "r²SCAN relaxation (12 atoms, 160 k-points, 6 steps): 10 s on 16 vCPUs (Intel Xeon).", "r²SCAN single point with band energies, 2 runs (12 atoms, 180 k-points): 12 s (bands at 527 k-points) and 16 s (bands at 190 k-points) on 16 vCPUs (Intel Xeon).", "r²SCAN single point with band energies, 2 runs (12 atoms, 180 k-points): 20 s (bands at 10 k-points) and 27 s (bands at 21 k-points) on 4 vCPUs (Intel Xeon).", "Together these used 23 vCPU-minutes."]}}